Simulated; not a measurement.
{"formula": "Li3CrCl6", "space_group": "R-3", "property": "relaxed structure and formation energy", "method": {"name": "r²SCAN+U (U = 1 eV on Cr)", "program": "dft", "known_error": "On oxides and halides with a U in our tests, it missed measured formation enthalpies by 0.03 eV per atom and volumes by 1% on average. Its competing phases and elements may have used any of our builds. Put on one zero, their energies agreed within 0.13 meV per atom in nine of ten, but about one magnetic run in fifty ended in another state."}, "notes": ["A learned potential took the relaxation's first steps, and DFT finished it. No distortion of lower symmetry was looked for, except any that an order of spins or orbitals brings, so the crystal may be unstable against one.", "The hull is built from a list of measured and predicted phases of these elements, in the same method. Most of those were relaxed by a learned potential and then loosely by DFT, which in a few left the potential's cell as it was.", "The energies of the metals with a U, and of O₂, F₂ and Cl₂, each have a shift that is fitted to measured formation enthalpies.", "A label such as Cr1 counts that element's sites, in the structure's order.", "The formation energy is relative to bcc Li, Cr's fitted energy and Cl₂'s fitted energy.", "In our tests on five chlorides and bromides, the gap in r²SCAN with a U was up to 1.5 eV too narrow.", "r²SCAN+U can choose the wrong magnetic order, or give one to a crystal that really has none."], "caution": "Some of these results are doubtful; see the notes after them.", "structure": {"cell": {"a": 10.581, "c": 12.551}, "sites": [["Li", "18f", 0.0565, 0.2703, 0.2014], ["Cr", "3a", 0, 0, 0], ["Cr", "3b", 0, 0, 0.5], ["Cl", "18f", 0.0177, 0.1939, 0.3955], ["Cl", "18f", 0.0239, 0.1884, 0.887]], "relaxed_in": "r²SCAN+U (U = 1 eV on Cr)", "before_relaxation": {"source": "a calculated one from the Alexandria database", "space_group": "R-3", "cell": {"a": 10.639, "c": 12.687}, "sites": [["Li", "18f", 0.0579, 0.2695, 0.201], ["Cr", "3a", 0, 0, 0], ["Cr", "3b", 0, 0, 0.5], ["Cl", "18f", 0.0213, 0.1949, 0.3967], ["Cl", "18f", 0.0262, 0.1887, 0.888]]}}, "values": {"formation_energy_eV_per_atom": -1.764, "energy_above_hull_meV_per_atom": 43, "band_gap_eV": 2.96, "gap_is_direct": false, "least_direct_gap_eV": 3.0, "density_g_per_cm3": 2.34, "volume_Å3_per_atom": 20.28, "magnetic_order": "ferromagnetic", "kind_of_order_is_decided_in_this_method": false, "net_moment_μB_per_formula_unit": 3.0, "dimensions_of_bonding": 3, "is_polar": false, "nearest_neighbours_Å": {"Cr–Cl": 2.35, "Li–Cl": 2.45}, "neighbours": {"Li": "6 Cl at 2.45 to 2.72 Å", "Cr1": "6 Cl at 2.35 Å [CrCl₆ octahedron]", "Cr2": "6 Cl at 2.36 Å [CrCl₆ octahedron]", "Cl1": "1 Cr at 2.36 Å and 3 Li (1 at 2.53, 1 at 2.65 and 1 at 2.68 Å)", "Cl2": "1 Cr at 2.35 Å and 3 Li (1 at 2.45, 1 at 2.63 and 1 at 2.72 Å)"}, "shortest_distances_of_other_pairs_Å": {"Li–Cr": 3.64, "Li–Li": 3.83}, "lowest_mixture_of_other_formulas": [{"formula": "Li5CrCl8", "space_group": "Cmmm", "share_of_atoms": 0.84, "formation_energy_eV_per_atom": -1.88, "structure_is_from": "the Materials Project"}, {"formula": "CrCl3", "space_group": "R-3", "share_of_atoms": 0.16, "formation_energy_eV_per_atom": -1.42, "structure_is_from": "the Materials Project"}], "energy_above_that_mixture_meV_per_atom": 43}, "notes_on_the_results": {"notes": ["The lowest orders that were compared lie within 1 meV per magnetic atom of each other, so in this method the crystal would order only below about 10 K, if at all, unless other pairs of spins couple more strongly.", "Through its 6 Cl, Li shares edges with 4 Li and 2 Cr, and corners with 4 Li (Li–Cl–Li 122 to 123°) and 2 Cr. Through its 6 Cl, each Cr shares edges with 6 Li, and corners with 6 Li.", "Another structure of this formula, one built by analogy in space group P-31c, lies 31 meV per atom below the crystal. That structure has a formation energy of −1.795 eV per atom and 19.5 Å³ per atom, and is listed with 20 atoms in its primitive cell. On its own mesh of k-points, that structure's gap is 3.0 eV in r²SCAN+U (a full calculation may find another magnetic order, and a gap that differs by about 1 eV).", "The magnetic order is undecided, since the lowest states are too close to rank with confidence.", "The gap depends on the order: in r²SCAN+U and on the same k-points, another state, with opposed spins and no net moment, has a gap that is 0.13 eV wider.", "Occupations of the d shells' natural orbitals, out of 1 for each spin, with U = 1 eV on Cr: Cr1, majority 0.99 × 2, 0.98, 0.37 × 2 and minority 0.25 × 2, 0.08 × 3; Cr2, majority 0.99 × 2, 0.98, 0.37 × 2 and minority 0.25 × 2, 0.08 × 2, 0.07.", "The band gap is indirect, from the zone-boundary point k = (0.5, 0.5, 0) to Γ. Both edges of the gap belong to the majority spin. The least direct gap within one spin lies at the zone-boundary point k = (0.5, 0.5, 0). Here k is in the reciprocal axes of the conventional cell."]}, "run_times": {"relaxation_and_ground_state": ["The learned potential PET-OMat, first guess at the structure, which DFT may not use (20 atoms): 10 s on 4 vCPUs (AMD EPYC).", "r²SCAN+U single point, 5 runs (spin-polarised): from 12 s (20 atoms, 3×3×3 k-mesh) to 30 s (40 atoms, 2×2×2 k-mesh, light settings) on 4 vCPUs (Intel Xeon), summing to 87 s.", "r²SCAN+U single point, 9 runs (spin-polarised): from 10 s (40 atoms, 8 k-points, light settings) to 71 s (40 atoms, 64 k-points) on 16 vCPUs, summing to 4.0 min.", "r²SCAN+U relaxation (20 atoms, 3×3×3 k-mesh, spin-polarised, 5 steps): 6 s on 16 vCPUs (AMD EPYC).", "r²SCAN+U single point (20 atoms, 3×3×3 k-mesh, light settings): 82 s on 4 vCPUs (Intel Xeon).", "r²SCAN+U single point with band energies, 2 runs (20 atoms, 128 k-points, spin-polarised): 15 s (bands at 25 k-points) and 28 s (bands at 26 k-points) on 16 vCPUs (Intel Xeon).", "Together these used 89 vCPU-minutes."]}}